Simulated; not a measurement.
{"formula": "Cu3Mg(OH)6Cl2", "space_group": "P-3m1", "property": "magnetic ordering temperature, exchange couplings and magnons", "method": {"name": "r²SCAN+U+rVV10 (U = 3 eV on Cu) fit to collinear orders' energies, with a classical Monte Carlo", "program": "The DFT code and UppASD 6.0.2", "known_error": "Our tests had too few crystals with such spins to give its error."}, "notes": ["These values belong to the calculated collinear order, which may well not be the real one, and another order would have others.", "The couplings are from the energies of collinear orders, with the relaxed crystal held. 13 runs were made, in cells of up to 36 atoms. The k-meshes have 24 to 64 points.", "Without a U, this fit gave KCuF₃ five times its measured temperature, so with spins on Cu its temperatures may be far too high.", "The Curie–Weiss temperature is much rougher than an ordering temperature, and can have the wrong sign where couplings compete.", "A coupling's neighbours are the number of such pairs that an atom of its first site has, on average.", "With the same couplings, quantum spins S would have mean-field and Curie–Weiss temperatures (S + 1)/S times as large as these classical ones.", "With a U the couplings and magnons may still be too strong. Classical spins order too low, which can hide that in the temperature.", "The remaining notes are on the crystal's structure and ground state.", "In our tests on ten oxides and oxychlorides of divalent Cu, the gap in r²SCAN with a U missed measured ones by 0.4 eV on average, and was from 1.0 too narrow to 0.4 too wide.", "r²SCAN+U+rVV10 can choose the wrong magnetic order, or give one to a crystal that really has none."], "caution": "The crystal's structure or ground state is in some doubt; see the notes after the results.", "values": {"curie_temperature_K": 6.7, "mean_field_temperature_K": 22, "curie_weiss_temperature_K": 22, "model_keeps_the_order": true, "magnon_bandwidth_meV": 20, "spin_wave_stiffness_meV_Å2": 5.3, "exchange_stiffness_pJ_per_m": 0.03, "mean_spins_with_what_they_induce_μB": {"Cu": 1.0}, "chief_couplings": [{"pair": "Cu–Cu", "distance_Å": 3.1, "neighbours": 4, "J_meV": 1.65}, {"pair": "Cu–Cu", "distance_Å": 5.38, "neighbours": 4, "J_meV": 0.03}, {"pair": "Cu–Cu", "distance_Å": 5.69, "neighbours": 2, "J_meV": -0.01}, {"pair": "Cu–Cu", "distance_Å": 6.21, "neighbours": 2, "J_meV": -0.57}, {"pair": "Cu–Cu", "distance_Å": 6.48, "neighbours": 8, "J_meV": 0.01}]}, "measured": ["The measured magnetic order is ferromagnetic, at low temperature (quoted by Malcherek et al., Acta Crystallographica Section B, 2018).", "The measured Curie temperature is 4.2 K (quoted by Malcherek et al., Acta Crystallographica Section B, 2018).", "A real order can be non-collinear, or repeat over a longer distance than any of the few arrangements that are calculated.", "Measured: Curie-Weiss temperature 20.6 K (haydeeite, single crystal, x about 1 in Cu(4-x)Mgx(OH)6Cl2, Curie-Weiss susceptibility)."], "structure": {"cell": {"a": 6.21, "c": 5.693}, "sites": [["Cu", "3e", 0.5, 0, 0], ["Mg", "1a", 0, 0, 0], ["O", "6i", 0.175, 0.825, 0.1597], ["H", "6i", 0.1993, 0.8007, 0.3243], ["Cl", "2d", "1/3", "2/3", 0.6329]], "relaxed_in": "r²SCAN+U+rVV10 (U = 3 eV on Cu)", "starting_structure": "a measured one from the Crystallography Open Database"}, "ground_state": {"method": "r²SCAN+U+rVV10", "program": "dft", "energy_above_hull_meV_per_atom": 0, "magnetic_order": "ferromagnetic", "kind_of_order_is_decided_in_this_method": false}, "notes_on_the_results": {"notes": ["They are fitted to E = −Σ J e·e over pairs of unit vectors, so a positive J favours parallel spins. There are 6 couplings, out to 6.5 Å, which take in those of longer bonds. Of the couplings, 1 is too small to tell from none, and taken as none. The fit misses the energies by 0.01 meV per spin, where those energies span 4.5 meV per spin.", "All of one atom's couplings add up to: Cu +5.59 meV.", "In the model this order is stable against every small turn, so no spiral, canting or other order lies lower.", "The magnons are from linear spin-wave theory without anisotropy. Their stiffness is the geometric mean of three principal values that run from 1.1 to 12 meV Å².", "The remaining notes are on the crystal's structure and ground state.", "The magnetic order is undecided, since the lowest states are too close to rank with confidence."]}, "run_times": {"this_property": ["r²SCAN+U+rVV10 single point, 12 runs (spin-polarised): from 9 s to 18 s (both of those: 36 atoms, 30 k-points) on 16 vCPUs (AMD EPYC), summing to 2.8 min.", "r²SCAN+U+rVV10 single point (18 atoms, 4×4×4 k-mesh, spin-polarised): 17 s on 4 vCPUs (AMD EPYC).", "UppASD, classical Heisenberg Monte Carlo temperature scan with the model's ground state and spin waves (3 spins and 30 couplings per cell, supercells of some thousands of spins): 25 s on 16 vCPUs (AMD EPYC).", "Together these used 53 vCPU-minutes."]}}